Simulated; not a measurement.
{"formula": "Cs2KVF6", "space_group": "R-3m", "property": "surface energy and band edges", "of": {"face": "(1 1 -2 0)", "termination": "2 F, with Cs2KVF2 at 1.38 Å beneath it as cut"}, "method": {"name": "r²SCAN+U (U = 1 eV on V) on a slab, with HSE06 for the band edges that are marked so", "program": "dft", "known_error": "Magnets with a gap are untested, and on ten faces of other crystals ionisation energies were on average 0.8 eV too low in r²SCAN and 0.4 eV off in HSE06, and up to 1.7 and 1.1 too low. No slab in those tests had a U."}, "notes": ["The slab was started in the crystal's magnetic order, and no other was tried at the face.", "The band edges are the crystal's own, and leave out the face's states in the gap.", "The moments are sizes, for each element's outermost atoms, however deep those lie. Each is within a sphere whose radius is about 0.4 of its atom's shortest bond, so a change in that bond at the face changes the value by that alone.", "The cut breaks 20.8 Cs–F (3.21 to 3.23 Å) and 6.9 K–F (2.57 Å) bonds per nm², for the two new faces together.", "The slab is bare and stoichiometric. A learned potential (PET-OMat) chose its cut and starting positions, from which r²SCAN+U relaxed it, with its middle held. A reconstruction may have been missed.", "The remaining notes are on the crystal's structure and ground state.", "In our tests on five chlorides and bromides, the gap in r²SCAN with a U was up to 1.5 eV too narrow. We have tested no fluoride, whose gap may be several eV too narrow.", "r²SCAN+U can choose the wrong magnetic order, or give one to a crystal that really has none.", "With a U, an order of the d orbitals can distort a crystal far more than it really does."], "caution": "Some of these results are doubtful; see the notes after them.", "structure": {"cell": {"a": 6.385, "c": 15.72}, "sites": [["Cs", "6c", 0, 0, 0.2492], ["K", "3a", 0, 0, 0], ["V", "3b", 0, 0, 0.5], ["F", "18h", 0.144, 0.856, 0.5719]], "relaxed_in": "r²SCAN+U (U = 1 eV on V)", "starting_structure": "a measured one from the Crystallography Open Database", "slab": {"atoms": 60, "thickness_A": 19.2, "surface_cell": {"a": 6.39, "b": 9.05, "gamma": 90.0}}}, "values": {"surface_energy_J_per_m2": 0.39, "ionisation_energy_eV": 4.63, "electron_affinity_eV": 2.77, "ionisation_energy_hse06_eV": 5.69, "electron_affinity_hse06_eV": 2.01, "gap_at_face_eV": 1.32, "filled_surface_states_above_valence_top_eV": 0.54, "tensile_surface_stress_averaged_over_directions_N_per_m": 0.1, "outer_atoms_move_out_from_slab_middle_A": {"F": -0.22}, "moment_within_spheres_of_topmost_atoms_μB": {"V": 1.5}, "their_moment_within_spheres_in_the_crystal_μB": {"V": 1.55}}, "ground_state": {"method": "r²SCAN+U", "program": "dft", "energy_above_hull_meV_per_atom": 0, "magnetic_order": "ferromagnetic", "kind_of_order_is_decided_in_this_method": false}, "notes_on_the_results": {"notes": ["In HSE06 the crystal and the slab may have their open shells in different states, so its band edges are less sure.", "In the slab's middle, the orbitals that have a U started from the crystal's own filling. Near its faces they went on from a thinner slab's, which had started from that too. The free atoms were slightly shaken. Some or all of the outer V ions ended in another filling than the crystal's. The outer ions' other fillings weren't searched, and one may lie lower.", "The remaining notes are on the crystal's structure and ground state.", "The crystal's structure is within 0.1 Å of space group Fm-3m.", "The crystal's relaxation began in space group Fm-3m with 10 atoms in the primitive cell, and didn't keep that symmetry.", "The magnetic order is undecided, since the lowest states are too close to rank with confidence."]}, "run_times": {"this_property": ["The learned potential PET-OMat, first guess at the structure, which DFT may not use (10 atoms): 9 s on 4 vCPUs (AMD EPYC).", "The learned potential PET-OMat, screening and relaxations of candidate slabs, 3 runs (at most 96 atoms): from 64 s (1 face) to 4.2 min (7 faces) on 16 vCPUs (AMD EPYC), summing to 6.8 min.", "r²SCAN+U relaxation in a fixed cell, 11 runs (spin-polarised): from 24 s (20 atoms, 40 k-points, 5 steps) to 5.5 min (50 atoms, 9 k-points, cell with vacuum, 6 steps) on 16 vCPUs, summing to 26 min.", "r²SCAN+U single point, 2 runs (10 atoms, 96 k-points, spin-polarised): 26 to 37 s each on 4 vCPUs (Intel Xeon).", "r²SCAN+U single point, 14 runs (spin-polarised): from 11 s (30 atoms, 4 k-points, cell with vacuum) to 2.6 min (60 atoms, 12 k-points, cell with vacuum) on 16 vCPUs, summing to 15 min.", "r²SCAN+U single point with band energies, 4 runs (spin-polarised, cell with vacuum): from 85 s (60 atoms, 8 k-points, bands at 17 k-points) to 3.7 min (50 atoms, 16 k-points, bands at 20 k-points) on 16 vCPUs, summing to 10 min.", "r²SCAN+U single point with band energies (10 atoms, 50 k-points, bands at 1 k-point, spin-polarised): 12 s on 4 vCPUs (Intel Xeon).", "HSE06 single point with band energies (10 atoms, 50 k-points, bands at 1 k-point, spin-polarised): 23 s on 16 vCPUs (Intel Xeon).", "HSE06 single point, with its SCF unconverged, 2 runs (40 atoms, 4 k-points, spin-polarised, cell with vacuum): 9.8 to 14 min each on 16 vCPUs (Intel Xeon).", "HSE06 single point, 4 runs (4 k-points, spin-polarised, cell with vacuum): from 5.4 min (30 atoms) to 2.3 h (40 atoms) on 16 vCPUs, summing to 3.6 h.", "Together these used 80 vCPU-hours.", "These runs were for 4 cuts of its faces together."]}}